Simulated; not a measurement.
{"subject": "A step of wet etching: the Si–Ge bond of SiH(GeH₃)(OH)–GeH₃, attacked in water by OH⁻ with N(CH₃)₄⁺, with 3 further water molecules", "context": "The cluster is a free molecule that stands for one site of SiGe, with no lattice to hold it. The etchant is met in concentrated TMAH. Clusters and etchants are crossed systematically, so this needn't be a workable etch, and one step's rate isn't a film's etch rate.", "cluster_smiles": "O[SiH:1]([GeH3])[GeH3:2]", "etchant_smiles": "[OH-:3].C[N+](C)(C)C", "numbered_atoms": "1 is the centre, 2 leaves it, and 3 or an atom like it attacks. Protons on N, O, S and halogens are free to move, so the names are of the starting forms.", "total_charge": 0, "method": {"search": "A learned potential (OrbMol-v2), with a correction for the solvent that we fitted to DFT, searched at random for the complexes, intermediates and saddles, with protons passing directly or by way of the other molecules. It kept only paths on which the named etchant breaks the named bond, though a water may bind the centre too, and which leave the cluster's other bonds whole. So an attack by another of the molecules, on another bond or on a capping group may be faster. Most of that search ran on a quicker network that we taught to copy the potential, which then refined the lowest. All structures are closed shells, so no path by way of radicals, or of the solid's own electrons and holes, was searched.", "structures_and_vibrations": "B3LYP-D4 in PySCF, in a C-PCM continuum of water with SMD's radii (but at least 2 Å for metals), then converged the lowest candidates, followed each saddle downhill to both its ends by relaxations in short steps, and gave the vibrations, by differences of its forces. Its basis is def2-SVP on H to F, and def2-TZVP on heavier atoms without the main groups' f functions, with diffuse functions on N, chalcogens and halogens. Every structure, vibration and energy here is from DFT or beyond. ", "energies": "Final energies are single points by PySCF, in the def2-TZVPD basis with density fitting, in SMD's continuum of water at 25 °C, with SMD18's radii for Br and I and at least 2 Å for each metal. Elements past Kr have def2's scalar-relativistic core potentials, and there is no other relativity, no spin–orbit coupling and no counterpoise correction. The second continuum is C-PCM, with 1.2 times the van der Waals radii (1.32 Å for H, and at least 2.4 Å for metals) and no surface tensions. The values in a vacuum are on the same structures. There most ions with two or more negative charges don't bind their last electrons, which only the basis holds in. CCSD(T) is a composite estimate of its basis limit in a vacuum, with ωB97M-V's solvation energy added: Hartree–Fock in quadruple zeta, MP2's correlation extrapolated from triple and quadruple zeta (both by PySCF), and Psi4's DLPNO-CCSD(T) less its local MP2 in triple zeta, with its normal cut-offs, but for a tight one on pairs and looser ones on triples. The bases are jun-cc-pV(n+d)Z for H, B to F and Al to Cl, cc-pwCVnZ for the d block, and aug-cc-pwCVnZ less its highest diffuse shell for the heavier p block, with core potentials from Cu on. The d block's outer cores and the heavier p block's d shells are correlated, and other cores are frozen. On 14 small reactions of ours, the local approximation was 0.014 eV (0.6% of their mean size) from canonical CCSD(T) on average, and at most 0.04 eV (3%), and bound every complex a little too weakly.", "charges_and_bond_orders": "Charges, Wiberg's bond orders (both in intrinsic atomic orbitals) and frontier levels are ωB97M-V's in SMD. Atoms are numbered by their lines in that point's own structure, and angles are in degrees.", "free_energies": "A free energy adds to each method's energy the zero-point and thermal terms of a rigid rotor and harmonic oscillator, with Grimme's free-rotor entropy for soft modes, at 1 mol/L. Each state is the lowest arrangement that was found for it, with no symmetry number or entropy of conformers, so values are for one bond. Changes of conformer and of hydrogen bonds, the moves of protons away from an intermediate's centre or within the reactants' and products' complexes, and a metal's uptake of water are all taken to be fast.", "barriers_and_rates": "The barrier is the largest rise in free energy along the path, from the separate reactants, their complex, or any intermediate that is reached before that rise's top. B3LYP-D4, with estimated thermal terms, judges which minima off the path are so reached. But where such a minimum seemed deep enough to raise the barrier, and its way in lay within about 30 kJ/mol of that top, ωB97M-V at 25 °C settles it for all methods. Every method's barrier is along the path that is lowest by ωB97M-V, which needn't be its own lowest. Rates are Eyring's, with no tunnelling or recrossing. The continuum is that of pure water at 25 °C at every temperature, which is a rough stand-in for a hot or concentrated bath, and its own entropy is counted in the energy. Bringing molecules together costs a gas's entropy here, so a barrier from the separate reactants probably grows too fast with temperature, by roughly 15 kJ/mol in 100 K, and these rates give no reliable activation energy."}, "known_errors": "These calculations missed their check against measurements, in every method. On 31 measured rates of molecules in water, ωB97M-V's barriers are 13 kJ/mol (17%) off on average, which is over a hundredfold in rate. It orders 49 of 53 clearly different pairs of molecules' rates rightly, but its differences are about as far off as the measured ones are large. Against 19 etch rates of Si, Ge and their compounds, each taken as one site's barrier, it's 27 kJ/mol (30%) off, and orders only 16 of 21 clear pairs rightly, so it doesn't predict selectivities. Its 22 activation energies are 30 kJ/mol (51%) too low on average. No molecule tested an oxidation, fluoride's attack on Si, or any bond of Si or Ge but Si–O, and nothing tested HfO₂, ZrO₂, a low-k film or any III–V compound but AlN. For bonds of Ge, ωB97M-V rightly makes SiGe slower than Si in TMAH, but with a barrier 40 kJ/mol (46%) too high. That of Ge in H₂O₂ is 57 (83%) too high, which wrongly makes it slower than Si there, though it really etches far faster. Water's own path also runs in such a bath, so a barrier above water's doesn't mean that this etchant slows the step. In our own tests, three new searches in place of the one, with an earlier and less thorough way of following them up, moved 102 barriers by 4 kJ/mol (6%) on average, 13 of them by over 10, and by at most 26. Converging and vibrating the structures again in a triple-zeta basis on every atom moved 21 smaller cases' barriers by 1.2 kJ/mol (1.4%) on average, and by at most 4. The forces leave out the grid's response. Adding it, on a finer grid, moved 34 structures' free energies by 0.3 kJ/mol on average (0.4% of a typical barrier), and by at most 3.", "separate_reactants": {"about": "The zero of every level is the cluster alone at 1 mol/L, and the etchant together with its waters at 1 mol/L, each in the continuum. That leaves out the coming together of C₄H₁₂N⁺ and OH⁻ from a dilute bath, whose free energy is +6 kJ/mol by ωB97M-V at 1 mol/L, from three waters round each.", "cluster": {"centre": "Si2", "centre's_charge": 0.78, "centre's_neighbours": [{"atoms": "Si2–Ge4", "group": "GeH₃, which leaves", "length_ang": 2.397, "bond_order": 0.95, "charge": 0.18}, {"atoms": "Si2–O1", "group": "OH", "length_ang": 1.675, "bond_order": 0.74, "charge": -0.91, "hydrogen_bonds_accepted": 0, "angle_from_the_leaving_atom": 111}, {"atoms": "Si2–Ge3", "group": "GeH₃", "length_ang": 2.397, "bond_order": 0.95, "charge": 0.18, "angle_from_the_leaving_atom": 110}, {"atoms": "Si2–H6", "group": "H", "length_ang": 1.485, "bond_order": 0.93, "charge": -0.14, "angle_from_the_leaving_atom": 110}], "highest_filled_eV": -9.087, "lowest_empty_eV": 0.9}, "etchant_with_its_waters": {"molecules": "C₄H₁₂N⁺ + OH⁻ + 3 H₂O", "highest_filled_eV": -9.823}}, "mechanism": "associative: the centre takes a new group, and the bond breaks afterwards", "lowest_path_found": [{"point": "the reactants' complex", "molecules": "C₄H₁₂N⁺ + Ge₂SiH₇O⁻ + 4 H₂O", "free_energy_at_25_C_kJ_per_mol": {"ωB97M-V": -22.1, "PBE0-D3(BJ)": -24.6, "r²SCAN-D4": -22.2, "LC-ωPBE-D3(BJ)": -21.2, "ωB97M-V in C-PCM": -22.0}, "energy_without_thermal_terms_by_ωB97M-V_kJ_per_mol": -86.7, "centre": "Si2", "centre's_charge": 0.8, "centre's_neighbours": [{"atoms": "Si2–Ge4", "group": "GeH₃, which leaves", "length_ang": 2.411, "bond_order": 0.92, "charge": 0.14}, {"atoms": "Si2–O1", "group": "O", "length_ang": 1.616, "bond_order": 0.91, "charge": -1.02, "hydrogen_bonds_accepted": 3, "angle_from_the_leaving_atom": 112}, {"atoms": "Si2–Ge3", "group": "GeH₃", "length_ang": 2.408, "bond_order": 0.92, "charge": 0.14, "angle_from_the_leaving_atom": 110}, {"atoms": "Si2–H15", "group": "H", "length_ang": 1.5, "bond_order": 0.88, "charge": -0.18, "angle_from_the_leaving_atom": 105}], "imaginary_modes_counted_as_real_per_cm": ["50i"]}, {"point": "saddle 1", "what": "Between the two ends of its descents, Si2–O5 forms.", "unstable_mode_per_cm": "70i", "that_mode_mostly_changes": ["Si2–O5"], "free_energy_at_25_C_kJ_per_mol": {"ωB97M-V": 37.5, "PBE0-D3(BJ)": 40.4, "r²SCAN-D4": 35.1, "LC-ωPBE-D3(BJ)": 43.1, "ωB97M-V in C-PCM": 25.8}, "energy_without_thermal_terms_by_ωB97M-V_kJ_per_mol": -32.5, "centre": "Si2", "centre's_charge": 0.81, "centre's_neighbours": [{"atoms": "Si2–Ge4", "group": "GeH₃, which leaves", "length_ang": 2.392, "bond_order": 0.94, "charge": 0.17}, {"atoms": "Si2–O1", "group": "OH", "length_ang": 1.656, "bond_order": 0.77, "charge": -0.91, "hydrogen_bonds_accepted": 0, "angle_from_the_leaving_atom": 118}, {"atoms": "Si2–Ge3", "group": "GeH₃", "length_ang": 2.413, "bond_order": 0.91, "charge": 0.14, "angle_from_the_leaving_atom": 105}, {"atoms": "Si2–O5", "group": "OH", "length_ang": 2.698, "bond_order": 0.1, "charge": -0.93, "hydrogen_bonds_accepted": 2, "angle_from_the_leaving_atom": 75}, {"atoms": "Si2–H15", "group": "H", "length_ang": 1.485, "bond_order": 0.89, "charge": -0.17, "angle_from_the_leaving_atom": 112}]}, {"point": "intermediate 1", "what": "an adduct", "molecules": "Ge₂SiH₉O₂⁻ + C₄H₁₂N⁺ + 3 H₂O", "free_energy_at_25_C_kJ_per_mol": {"ωB97M-V": -2.0, "PBE0-D3(BJ)": 5.1, "r²SCAN-D4": 0.5, "LC-ωPBE-D3(BJ)": 12.8, "ωB97M-V in C-PCM": -18.9}, "energy_without_thermal_terms_by_ωB97M-V_kJ_per_mol": -74.3, "centre": "Si2", "centre's_charge": 1.0, "centre's_neighbours": [{"atoms": "Si2–Ge4", "group": "GeH₃, which leaves", "length_ang": 2.581, "bond_order": 0.68, "charge": -0.04}, {"atoms": "Si2–O1", "group": "OH", "length_ang": 1.683, "bond_order": 0.7, "charge": -0.92, "hydrogen_bonds_accepted": 0, "angle_from_the_leaving_atom": 87}, {"atoms": "Si2–Ge3", "group": "GeH₃", "length_ang": 2.413, "bond_order": 0.88, "charge": 0.1, "angle_from_the_leaving_atom": 90}, {"atoms": "Si2–O5", "group": "OH", "length_ang": 1.822, "bond_order": 0.46, "charge": -0.87, "hydrogen_bonds_accepted": 2, "angle_from_the_leaving_atom": 176}, {"atoms": "Si2–H15", "group": "H", "length_ang": 1.5, "bond_order": 0.84, "charge": -0.21, "angle_from_the_leaving_atom": 86}]}, {"point": "saddle 2", "what": "Between the two ends of its descents, Si2–Ge4 breaks.", "unstable_mode_per_cm": "49i", "that_mode_mostly_changes": ["Si2–Ge4"], "free_energy_at_25_C_kJ_per_mol": {"ωB97M-V": -5.1, "PBE0-D3(BJ)": 5.2, "r²SCAN-D4": 3.3, "LC-ωPBE-D3(BJ)": 15.0, "ωB97M-V in C-PCM": -11.2}, "energy_without_thermal_terms_by_ωB97M-V_kJ_per_mol": -73.7, "note": "By ωB97M-V, with the thermal terms, it lies under a neighbouring minimum, and so is no barrier from that side.", "centre": "Si2", "centre's_charge": 1.14, "centre's_neighbours": [{"atoms": "Si2–Ge4", "group": "GeH₃, which leaves", "length_ang": 3.044, "bond_order": 0.34, "charge": -0.28}, {"atoms": "Si2–O1", "group": "OH", "length_ang": 1.669, "bond_order": 0.72, "charge": -0.9, "hydrogen_bonds_accepted": 0, "angle_from_the_leaving_atom": 85}, {"atoms": "Si2–Ge3", "group": "GeH₃", "length_ang": 2.385, "bond_order": 0.92, "charge": 0.14, "angle_from_the_leaving_atom": 81}, {"atoms": "Si2–O5", "group": "OH", "length_ang": 1.731, "bond_order": 0.58, "charge": -0.86, "hydrogen_bonds_accepted": 2, "angle_from_the_leaving_atom": 176}, {"atoms": "Si2–H15", "group": "H", "length_ang": 1.482, "bond_order": 0.86, "charge": -0.19, "angle_from_the_leaving_atom": 78}]}, {"point": "intermediate 2", "what": "an intermediate with the bond broken and a new group on the centre", "molecules": "C₄H₁₂N⁺ + GeSiH₆O₂ + GeH₃⁻ + 3 H₂O", "free_energy_at_25_C_kJ_per_mol": {"ωB97M-V": -36.2, "PBE0-D3(BJ)": -27.5, "r²SCAN-D4": -30.7, "LC-ωPBE-D3(BJ)": -15.1, "ωB97M-V in C-PCM": -46.3}, "energy_without_thermal_terms_by_ωB97M-V_kJ_per_mol": -101.7, "centre": "Si2", "centre's_charge": 1.28, "centre's_neighbours": [{"atoms": "Si2–Ge4", "group": "GeH₃, which leaves", "length_ang": 4.351, "bond_order": 0, "charge": -0.4}, {"atoms": "Si2–O1", "group": "OH", "length_ang": 1.656, "bond_order": 0.71, "charge": -0.9, "hydrogen_bonds_accepted": 1, "angle_from_the_leaving_atom": 42}, {"atoms": "Si2–Ge3", "group": "GeH₃", "length_ang": 2.397, "bond_order": 0.9, "charge": 0.12, "angle_from_the_leaving_atom": 83}, {"atoms": "Si2–O5", "group": "OH", "length_ang": 1.642, "bond_order": 0.8, "charge": -0.93, "hydrogen_bonds_accepted": 0, "angle_from_the_leaving_atom": 150}, {"atoms": "Si2–H15", "group": "H", "length_ang": 1.486, "bond_order": 0.87, "charge": -0.2, "angle_from_the_leaving_atom": 92}]}, {"point": "saddle 3", "what": "Between the two ends of its descents, H22 moves from O5 to Ge4.", "unstable_mode_per_cm": "1419i", "that_mode_mostly_changes": ["O5–H22", "Ge4–H22"], "free_energy_at_25_C_kJ_per_mol": {"ωB97M-V": -24.5, "PBE0-D3(BJ)": -18.6, "r²SCAN-D4": -30.1, "LC-ωPBE-D3(BJ)": -10.5, "ωB97M-V in C-PCM": -37.3}, "energy_without_thermal_terms_by_ωB97M-V_kJ_per_mol": -74.5, "centre": "Si2", "centre's_charge": 1.24, "centre's_neighbours": [{"atoms": "Si2–Ge4", "group": "GeH₄, which leaves", "length_ang": 4.133, "bond_order": 0, "charge": -0.09}, {"atoms": "Si2–O1", "group": "OH", "length_ang": 1.667, "bond_order": 0.72, "charge": -0.91, "hydrogen_bonds_accepted": 1, "angle_from_the_leaving_atom": 114}, {"atoms": "Si2–Ge3", "group": "GeH₃", "length_ang": 2.399, "bond_order": 0.91, "charge": 0.12, "angle_from_the_leaving_atom": 74}, {"atoms": "Si2–O5", "group": "O", "length_ang": 1.621, "bond_order": 0.88, "charge": -0.99, "hydrogen_bonds_accepted": 2, "angle_from_the_leaving_atom": 41}, {"atoms": "Si2–H15", "group": "H", "length_ang": 1.493, "bond_order": 0.85, "charge": -0.22, "angle_from_the_leaving_atom": 136}], "other_changing_bonds": [{"atoms": "Ge4–H22", "length_ang": 1.814, "bond_order": 0.58}, {"atoms": "O5–H22", "length_ang": 1.282, "bond_order": 0.35}], "other_imaginary_modes_counted_as_real_per_cm": ["32i"]}, {"point": "the products' complex", "molecules": "C₄H₁₂N⁺ + GeSiH₅O₂⁻ + GeH₄ + 3 H₂O", "free_energy_at_25_C_kJ_per_mol": {"ωB97M-V": -94.0, "PBE0-D3(BJ)": -78.6, "r²SCAN-D4": -87.9, "LC-ωPBE-D3(BJ)": -84.5, "ωB97M-V in C-PCM": -89.8}, "energy_without_thermal_terms_by_ωB97M-V_kJ_per_mol": -156.6, "centre": "Si2", "centre's_charge": 1.27, "centre's_neighbours": [{"atoms": "Si2–Ge4", "group": "GeH₄, which leaves", "length_ang": 5.91, "bond_order": 0, "charge": 0.39}, {"atoms": "Si2–O1", "group": "OH", "length_ang": 1.67, "bond_order": 0.72, "charge": -0.95, "hydrogen_bonds_accepted": 0}, {"atoms": "Si2–Ge3", "group": "GeH₃", "length_ang": 2.411, "bond_order": 0.85, "charge": 0.06}, {"atoms": "Si2–O5", "group": "O", "length_ang": 1.598, "bond_order": 0.95, "charge": -1.08, "hydrogen_bonds_accepted": 2}, {"atoms": "Si2–H15", "group": "H", "length_ang": 1.495, "bond_order": 0.85, "charge": -0.22}], "imaginary_modes_counted_as_real_per_cm": ["31i"]}], "barrier": {"at_25_C_kJ_per_mol": {"ωB97M-V": 59.5, "PBE0-D3(BJ)": 65.0, "r²SCAN-D4": 57.4, "LC-ωPBE-D3(BJ)": 64.3, "ωB97M-V in C-PCM": 47.7}, "range_over_the_methods_kJ_per_mol": 17.3, "that_range_as_percent_of_ωB97M-V's_barrier": 29, "by_ωB97M-V_it_runs": "from the reactants' complex to saddle 1", "its_parts_by_ωB97M-V_kJ_per_mol": {"energy_in_a_vacuum": -5.3, "the_continuum": 59.4, "zero_point_energy": -2.3, "thermal_enthalpy": -5.4, "minus_T_times_entropy": 13.0}, "the_same_rise_by_the_structures'_B3LYP-D4_kJ_per_mol": 67.2}, "rates": [{"celsius": 25, "barrier_by_ωB97M-V_kJ_per_mol": 59.5, "log10_of_the_rate_per_second_with_1_mol_per_L_of_etchant_with_its_parts_together": {"ωB97M-V": 2.4, "PBE0-D3(BJ)": 1.4, "r²SCAN-D4": 2.7, "LC-ωPBE-D3(BJ)": 1.5, "ωB97M-V in C-PCM": 4.4}}, {"celsius": 80, "barrier_by_ωB97M-V_kJ_per_mol": 61.4, "log10_of_the_rate_per_second_with_1_mol_per_L_of_etchant_with_its_parts_together": {"ωB97M-V": 3.8, "PBE0-D3(BJ)": 3.0, "r²SCAN-D4": 4.1, "LC-ωPBE-D3(BJ)": 3.1, "ωB97M-V in C-PCM": 5.5}}], "net_reaction": {"about": "That bond's reaction with the neutral reagent, between separate molecules in the continuum with no explicit water, each at 1 mol/L but for water, which is pure. Against eight measured equilibria, ωB97M-V's net reactions are 28 kJ/mol (109%) too favourable for the four in which HF replaces a borate's OH, and 6 (47%) off on average for the rest.", "smiles": "O + O[SiH]([GeH3])[GeH3] >> O[SiH](O)[GeH3] + [GeH4]", "free_energy_at_25_C_kJ_per_mol": {"ωB97M-V": -95.9, "PBE0-D3(BJ)": -78.6, "r²SCAN-D4": -91.3, "LC-ωPBE-D3(BJ)": -86.8, "CCSD(T)": -90.9, "ωB97M-V in C-PCM": -99.6}, "energy_without_thermal_terms_by_ωB97M-V_kJ_per_mol": -79.5}, "other_saddles_or_held_points": {"about": "These are the structures' own B3LYP-D4 energies, with no thermal terms, above the reactants' complex. None is on the paths above.", "list": [{"between": ["the reactants' complex", "intermediate 2"], "is_a_saddle": true, "energy_kJ_per_mol": 96.5, "changing_bonds_ang": ["Si–Ge 2.45", "Si–O 2.29", "O–H 1.09", "O–H 1.38"]}]}, "starts_in_the_search": 8616, "series": ["Si(GeH₃)–GeH₃, with H or OH on the centre, in which what changes is the number of OH groups on the centre", "SiH(GeH₃)(OH)–GeH₃ with each etchant"], "structures_ang": {"the separate cluster": ["O -0.888 0.195 2.021", "Si 0.234 -0.151 0.826", "Ge 0.859 1.815 -0.393", "Ge -0.575 -1.838 -0.672", "H -1.759 0.521 1.744", "H 1.406 -0.667 1.578", "H 1.937 1.473 -1.443", "H 1.424 2.909 0.540", "H -0.359 2.405 -1.136", "H -1.830 -1.343 -1.421", "H -0.950 -3.135 0.079", "H 0.502 -2.183 -1.724"], "the reactants' complex": ["O 0.462 -0.931 2.463", "Si 1.903 -0.426 1.934", "Ge 1.897 1.928 1.426", "Ge 2.652 -1.682 0.016", "O -0.822 -2.833 1.164", "C -1.259 0.262 -3.593", "N -0.614 0.792 -2.349", "C -1.041 -0.035 -1.173", "C -1.035 2.215 -2.134", "C 0.876 0.730 -2.495", "O -3.171 -1.303 1.380", "O 0.117 -1.696 4.980", "O -1.574 0.757 2.445", "H -0.298 -2.124 1.648", "H 2.987 -0.598 2.957", "H 3.073 2.348 0.512", "H 0.599 2.374 0.715", "H 2.006 2.793 2.708", "H 1.483 -2.138 -0.886", "H 3.628 -0.886 -0.884", "H 3.401 -2.972 0.438", "H -0.443 -2.845 0.272", "H -2.347 0.317 -3.472", "H -0.941 -0.777 -3.734", "H -0.937 0.879 -4.441", "H -0.730 -1.071 -1.343", "H -0.560 0.362 -0.273", "H -2.131 0.028 -1.080", "H -0.554 2.584 -1.221", "H -0.718 2.806 -3.001", "H -2.127 2.243 -2.031", "H 1.167 -0.314 -2.657", "H 1.168 1.349 -3.351", "H 1.333 1.109 -1.575", "H -2.720 -0.506 1.740", "H -2.423 -1.922 1.230", "H 0.255 -1.392 4.035", "H -0.433 -1.007 5.381", "H -0.777 0.144 2.454", "H -1.348 1.439 1.795"], "saddle 1": ["O -0.623 -1.571 -0.582", "Si 0.660 -1.630 -1.627", "Ge -0.382 -0.735 -3.611", "Ge 2.534 -0.205 -1.205", "O 1.868 -2.697 0.537", "C -0.279 2.722 -0.727", "N -1.203 2.304 0.376", "C -1.730 3.520 1.074", "C -0.459 1.447 1.356", "C -2.345 1.522 -0.203", "O 1.753 -1.165 2.569", "O -0.823 -2.107 2.127", "O 0.253 -4.521 1.277", "H -0.545 -1.779 0.380", "H 1.085 -2.995 -2.033", "H 0.576 -0.765 -4.831", "H -1.655 -1.506 -4.053", "H -0.820 0.744 -3.459", "H 2.647 0.927 -2.263", "H 3.868 -0.985 -1.262", "H 2.461 0.496 0.167", "H 2.731 -2.978 0.205", "H 0.558 3.278 -0.289", "H 0.085 1.823 -1.237", "H -0.837 3.354 -1.427", "H -2.273 4.133 0.345", "H -0.882 4.079 1.487", "H -2.402 3.196 1.877", "H 0.376 2.029 1.764", "H -1.149 1.153 2.155", "H -0.088 0.562 0.831", "H -2.875 2.162 -0.918", "H -3.013 1.226 0.615", "H -1.939 0.637 -0.704", "H 1.855 -0.257 2.249", "H 1.894 -1.759 1.733", "H 0.017 -1.685 2.427", "H -0.566 -3.049 1.989", "H 0.693 -5.078 1.936", "H 0.973 -3.847 0.956"], "intermediate 1": ["O -0.724 -1.350 0.818", "Si 0.633 -2.266 0.431", "Ge 2.261 -1.538 -1.195", "Ge -0.775 -3.320 -1.459", "O 1.541 -1.582 1.854", "C 0.449 1.916 -0.772", "N -0.937 1.997 -1.337", "C -1.036 3.179 -2.253", "C -1.923 2.146 -0.218", "C -1.236 0.742 -2.101", "O 1.895 1.077 2.226", "O -0.770 0.544 2.966", "O 0.324 -1.695 4.281", "H -0.655 -0.715 1.564", "H 0.833 -3.667 0.928", "H 1.624 -0.841 -2.423", "H 3.373 -0.572 -0.692", "H 3.013 -2.766 -1.782", "H -1.377 -2.465 -2.634", "H -2.060 -4.096 -0.977", "H -0.043 -4.457 -2.269", "H 2.407 -2.005 1.949", "H 0.651 2.835 -0.209", "H 0.502 1.045 -0.111", "H 1.158 1.807 -1.600", "H -0.308 3.053 -3.063", "H -0.815 4.085 -1.677", "H -2.055 3.221 -2.657", "H -2.930 2.206 -0.648", "H -1.838 1.273 0.438", "H -1.687 3.063 0.334", "H -0.511 0.651 -2.918", "H -2.256 0.811 -2.498", "H -1.145 -0.108 -1.417", "H 2.464 1.167 3.004", "H 1.845 0.098 2.058", "H 0.108 0.929 2.750", "H -0.544 -0.176 3.594", "H -0.245 -2.478 4.311", "H 0.788 -1.748 3.403"], "saddle 2": ["O -0.360 0.943 -1.484", "Si -1.854 0.260 -1.779", "Ge -2.866 -1.129 -0.126", "Ge -2.890 2.406 0.115", "O -1.199 -0.882 -2.903", "C 0.151 0.962 2.385", "N 1.422 0.251 2.027", "C 1.096 -1.028 1.316", "C 2.250 1.123 1.132", "C 2.191 -0.052 3.277", "O 1.103 -0.222 -4.290", "O 0.318 -2.843 -1.628", "O 2.614 -1.268 -2.127", "H -0.395 1.637 -0.809", "H -2.796 1.009 -2.643", "H -4.352 -0.740 0.055", "H -2.841 -2.643 -0.486", "H -2.189 -0.996 1.254", "H -3.172 2.249 1.675", "H -2.252 3.867 0.200", "H -4.359 2.873 -0.292", "H -1.857 -1.350 -3.440", "H -0.407 1.168 1.465", "H 0.407 1.898 2.895", "H -0.437 0.313 3.044", "H 0.485 -1.649 1.980", "H 0.542 -0.786 0.403", "H 2.035 -1.537 1.069", "H 1.676 1.333 0.223", "H 2.479 2.053 1.666", "H 3.173 0.587 0.882", "H 1.574 -0.694 3.918", "H 3.118 -0.567 2.999", "H 2.416 0.893 3.786", "H 0.247 -0.412 -3.839", "H 1.125 0.743 -4.382", "H -0.041 -2.898 -0.730", "H -0.256 -2.185 -2.084", "H 2.207 -0.824 -2.902", "H 1.896 -1.863 -1.821"], "intermediate 2": ["O -2.164 -0.417 -0.716", "Si -2.111 0.133 -2.277", "Ge -0.733 2.087 -2.456", "Ge -2.981 1.721 1.680", "O -1.545 -1.079 -3.229", "C 0.557 -0.258 2.385", "N 1.455 0.422 1.396", "C 2.850 0.473 1.939", "C 0.961 1.815 1.150", "C 1.448 -0.345 0.108", "O -1.220 -2.779 0.303", "O 0.968 -3.547 -1.136", "O 1.049 -1.683 -3.111", "H -2.427 0.226 0.019", "H -3.487 0.412 -2.762", "H -0.922 2.751 -3.841", "H -1.081 3.144 -1.387", "H 0.766 1.749 -2.313", "H -4.457 2.177 2.100", "H -2.410 3.211 1.560", "H -2.474 1.508 3.182", "H 0.766 -4.419 -1.507", "H 0.574 0.313 3.320", "H -0.459 -0.279 1.974", "H 0.927 -1.277 2.549", "H 3.195 -0.554 2.109", "H 3.491 0.975 1.204", "H 2.837 1.034 2.881", "H 1.624 2.297 0.424", "H 0.970 2.360 2.102", "H -0.060 1.757 0.754", "H 2.104 0.165 -0.606", "H 0.422 -0.375 -0.271", "H 1.810 -1.360 0.306", "H -0.936 -2.562 1.204", "H -1.556 -1.925 -0.064", "H 1.086 -2.355 -2.380", "H 0.167 -3.298 -0.606", "H -0.569 -1.291 -3.195", "H 1.566 -0.928 -2.793"], "saddle 3": ["O -2.168 0.706 -0.338", "Si -2.598 -0.770 0.307", "Ge -2.419 -2.305 -1.528", "Ge 0.592 -3.254 1.167", "O -1.687 -1.200 1.577", "C 1.414 -0.248 -1.320", "N 1.898 0.904 -0.491", "C 3.395 0.953 -0.530", "C 1.438 0.723 0.924", "C 1.339 2.183 -1.036", "O -1.619 2.625 1.484", "O -1.625 1.150 -2.994", "O -0.991 0.705 3.318", "H -1.260 -0.049 2.718", "H -4.026 -0.676 0.735", "H -1.046 -2.254 -2.233", "H -3.488 -2.015 -2.610", "H -2.638 -3.766 -1.071", "H 0.907 -3.698 -0.310", "H 0.447 -4.663 1.858", "H 2.038 -2.856 1.650", "H -0.737 -2.041 1.401", "H 1.747 -0.097 -2.354", "H 1.836 -1.173 -0.912", "H 0.321 -0.276 -1.272", "H 3.713 1.085 -1.571", "H 3.732 1.797 0.083", "H 3.783 0.009 -0.128", "H 0.345 0.674 0.927", "H 1.786 1.578 1.515", "H 1.860 -0.211 1.310", "H 1.704 3.012 -0.417", "H 0.246 2.130 -0.997", "H 1.679 2.299 -2.072", "H -2.404 3.116 1.769", "H -2.003 1.457 0.294", "H -1.791 0.997 -2.035", "H -0.741 0.786 -3.145", "H -1.402 2.020 2.240", "H -1.578 0.641 4.086"], "the products' complex": ["O -0.420 -1.158 4.341", "Si -1.349 -1.216 2.954", "Ge -1.912 1.061 2.397", "Ge 2.330 2.704 0.497", "O -0.641 -1.941 1.718", "C 0.678 -1.217 -2.241", "N -0.251 -0.057 -2.434", "C -0.782 0.387 -1.105", "C -1.392 -0.471 -3.313", "C 0.491 1.075 -3.078", "O -1.955 -3.264 -0.143", "O 2.051 -0.083 3.755", "O 1.834 -1.230 1.298", "H 0.467 -0.736 4.229", "H -2.591 -1.908 3.415", "H -2.920 1.177 1.224", "H -2.551 1.852 3.571", "H -0.674 1.886 1.963", "H 1.050 3.335 -0.075", "H 2.176 2.509 2.015", "H 2.572 1.343 -0.177", "H 0.863 -1.503 1.405", "H 0.131 -2.023 -1.739", "H 1.521 -0.887 -1.623", "H 1.032 -1.547 -3.225", "H -1.442 1.248 -1.263", "H 0.062 0.666 -0.466", "H -1.337 -0.442 -0.655", "H -0.989 -0.780 -4.285", "H -1.915 -1.307 -2.834", "H -2.067 0.384 -3.433", "H 1.311 1.373 -2.415", "H -0.205 1.910 -3.223", "H 0.883 0.731 -4.043", "H -1.465 -2.739 0.562", "H -2.021 -2.663 -0.898", "H 2.007 0.877 3.629", "H 2.063 -0.458 2.835", "H 1.828 -0.519 0.640", "H 3.530 3.627 0.218"]}, "run_times": ["search by a learned potential (OrbMol-v2) plus a model of solvation (40 atoms): 1,226 s on 32 vCPUs (Intel Xeon).", "convergence of saddles, with the descents to their ends, by B3LYP-D4 in C-PCM water, in PySCF, 4 runs (40 atoms): 1,607 to 3,792 s each on 16 vCPUs (AMD EPYC).", "relaxation of the lowest candidates by B3LYP-D4 in C-PCM water, in PySCF, 5 runs (40 atoms): 312 to 1,397 s each on 16 vCPUs (AMD EPYC, Intel Xeon).", "vibrations by B3LYP-D4 in C-PCM water, in PySCF, 7 runs (40 atoms): 1,666 to 2,293 s each on 32 vCPUs (AMD EPYC, Intel Xeon).", "def2-TZVPD single points in PySCF, in four functionals in SMD water, and in ωB97M-V also in C-PCM and a vacuum, 10 runs (40 atoms): 1,215 to 2,128 s each on 8 vCPUs (AMD EPYC, Intel Xeon).", "search by a learned potential (OrbMol-v2) plus a model of solvation, 2 runs (12 to 28 atoms): 19 to 2,044 s each on 16 vCPUs (AMD EPYC).", "relaxation of the lowest candidates by B3LYP-D4 in C-PCM water, in PySCF, 4 runs (3 to 12 atoms): 17 to 92 s each on 4 vCPUs (AMD EPYC).", "vibrations by B3LYP-D4 in C-PCM water, in PySCF, 4 runs (3 to 12 atoms): 7 to 295 s each on 4 vCPUs (AMD EPYC).", "relaxation of the lowest candidates by B3LYP-D4 in C-PCM water, in PySCF (28 atoms): 419 s on 8 vCPUs (AMD EPYC).", "vibrations by B3LYP-D4 in C-PCM water, in PySCF (28 atoms): 659 s on 16 vCPUs (AMD EPYC).", "search by a learned potential (OrbMol-v2) plus a model of solvation, 3 runs (3 to 10 atoms): 10 to 215 s each on 4 vCPUs (AMD EPYC).", "def2-TZVPD single points in PySCF, in four functionals in SMD water, and in ωB97M-V also in C-PCM and a vacuum, 5 runs (3 to 28 atoms): 18 to 758 s each on 4 vCPUs (AMD EPYC, Intel Xeon)."]}